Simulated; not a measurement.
{"formula": "CaCO3", "space_group": "C2/c", "property": "effective masses", "method": {"name": "r²SCAN without spin–orbit coupling or phonons, as the bare bands' conductivity masses, averaged over each edge's carriers at 300 K", "program": "The DFT code and BoltzTraP2 26.3.1", "known_error": "We have no test on bands as narrow as its holes', whose masses depend strongly on the functional, and whose real carriers often hop as small polarons, while in our tests the electrons' masses of 12 semiconductors were 8% off HSE06's."}, "notes": ["A carrier's mass is the harmonic mean over directions.", "The distance to the next band is the least at one k-point, among the states within 0.1 eV of the edge.", "Coordinates of k are in the reciprocal axes of the conventional cell.", "The remaining notes are on the crystal's structure and ground state.", "The gap in r²SCAN is typically 20 to 30% too narrow, by our tests."], "structure": {"cell": {"a": 12.323, "b": 7.181, "c": 9.389, "beta": 115.38}, "sites": [["Ca", "4c", 0.25, 0.25, 0], ["Ca", "8f", 0.0745, 0.2276, 0.4989], ["C", "4e", 0, 0.549, 0.25], ["C", "8f", 0.1907, 0.1026, 0.2658], ["O", "4e", 0, 0.37, 0.25], ["O", "8f", 0.0452, 0.3643, 0.8831], ["O", "8f", 0.1003, 0.0555, 0.1386], ["O", "8f", 0.1984, 0.0601, 0.4032], ["O", "8f", 0.2237, 0.3047, 0.7437]], "relaxed_in": "r²SCAN", "starting_structure": "a calculated one from the Materials Project"}, "values": {"electron_mass_mₑ": 2.3, "electron_masses_by_direction_mₑ": {"at 15° from the normal to the ab plane": 2.0, "along b": 2.1, "at 15° from a": 3.1}, "electron_density_of_states_mass_mₑ": 3.7, "effective_density_of_conduction_states_at_300_K_per_cm3": 1.8e+20, "conduction_bottom_at": "Γ", "distance_to_the_next_conduction_band_eV": 0.0, "hole_mass_mₑ": 14, "hole_masses_by_direction_mₑ": {"normal to the ab plane": 7.8, "along b": 20, "along a": 26}, "hole_density_of_states_mass_mₑ": 16, "effective_density_of_valence_states_at_300_K_per_cm3": 1.5e+21, "valence_top_at": "near k = (1, 0.25, 0)", "distance_to_the_next_valence_band_eV": 0.0}, "ground_state": {"method": "r²SCAN", "program": "dft", "energy_above_hull_meV_per_atom": 7, "magnetic_order": "none"}, "notes_on_the_results": {"notes": ["Two bands meet at the conduction bottom.", "The remaining notes are on the crystal's structure and ground state.", "The crystal lies 7 meV per atom above another structure of this formula, a measured one (COD 9000965) in space group R-3c."]}, "run_times": {"this_property": ["r²SCAN single point with band energies, 5 runs (30 atoms, 24 k-points): from 18 s (bands at 46 k-points) to 58 s (bands at 320 k-points) on 16 vCPUs (AMD EPYC), summing to 3.4 min.", "r²SCAN single point with band energies (30 atoms, 24 k-points, bands at 1 k-point): 14 s on 4 vCPUs (AMD EPYC).", "BoltzTraP2, band interpolation and Boltzmann transport (30 atoms, 11 bands, 516 irreducible k-points): 6 s on 4 vCPUs (AMD EPYC).", "Together these used 55 vCPU-minutes."]}}